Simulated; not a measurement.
{"formula": "Rb3Hg2ZnF9", "space_group": "P-3m1", "property": "refractive index and optical absorption", "method": {"name": "r²SCAN by independent particles, moved to HSE06's gap, without excitons, local fields, phonons or spin–orbit coupling", "program": "dft", "known_error": "In our tests on 54 crystals with direct gaps over 1.2 eV, it missed the refractive index measured below the gap by 3% on average, while Abbe numbers were about a quarter too high, and absorption near the edge was often only half the measured."}, "notes": ["If p, d or f levels of Hg form a band edge, spin–orbit coupling mixes them, which can brighten a weak or forbidden transition, though not one that parity forbids, and can shrink the spread between polarisations.", "The onsets share the error of HSE06's gap. In our tests on 31 oxides and halides of Zn, Cd, Ga, In, Ge, Sn or Sb, HSE06's gap was nearly always narrower than the measured one, by 0.55 eV on average.", "Coordinates of k are in the reciprocal axes of the conventional cell.", "The remaining notes are on the crystal's structure and ground state.", "The gap of a halide in r²SCAN is typically 25 to 35% too narrow, by our tests."], "caution": "Some of these results are doubtful; see the notes after them.", "values": {"refractive_index_at_long_wavelengths": 1.59, "electronic_permittivity": 2.53, "refractive_index_at_589_nm": 1.61, "birefringence_at_long_wavelengths": 0.001, "birefringence_at_589_nm": 0.001, "abbe_number": 39, "onset_of_direct_absorption_at_1_per_μm_eV": 5.11, "onset_above_band_gap_eV": 1.95, "onset_of_direct_absorption_at_10_per_μm_eV": 5.61, "direct_absorption_at_589_nm_per_μm": 0, "efficiency_of_an_ideal_solar_cell_0.5_μm_thick_by_direct_absorption_percent": 0.2}, "structure": {"cell": {"a": 6.191, "c": 7.609}, "sites": [["Rb", "1a", 0, 0, 0], ["Rb", "2d", "1/3", "2/3", 0.3301], ["Hg", "2d", "1/3", "2/3", 0.8154], ["Zn", "1b", 0, 0, 0.5], ["F", "3e", 0.5, 0, 0], ["F", "6i", 0.1546, 0.8454, 0.6523]], "relaxed_in": "r²SCAN", "starting_structure": "a calculated one from the Alexandria database"}, "ground_state": {"method": "r²SCAN", "program": "dft", "energy_above_hull_meV_per_atom": 5, "magnetic_order": "none"}, "notes_on_the_results": {"notes": ["Every transition is moved up by 1.34 eV, which makes the least direct gap 3.56 eV, as in HSE06. The band gap in HSE06 is 3.17 eV, and without phonons nothing is absorbed between the two.", "The transition across r²SCAN's least direct gap, at a point near k = (0.06, 0, 0.13), is weak: its Kane energy 2|p|²/m is 0.02 eV, as a mean over polarisations (0.03 across c and 0.00 along c). The first transition at that point whose mean Kane energy is 1 eV or more lies 2.00 eV higher.", "Direct absorption that is under 1 per μm, but can still matter in a thick piece, begins at the least direct gap of 3.56 eV.", "Some polarisation reaches 1 per μm at 4.96 eV, and at 5.28 eV all of them do, a spread of 0.32 eV. By axis, it is first reached at 4.96 eV across c and 5.28 eV along c.", "Up to 11 eV, the mean ε₂, smoothed by 0.1 eV, has peaks of 2.8 at 6.1 eV and 0.96 at 10.0 eV.", "Sunlight (AM1.5G) offers 1.2 mA/cm² above the band gap of 3.17 eV, of which a film 500 nm thick on a mirror, with no reflection at its front, absorbs 0.1 by direct transitions. With only the radiative loss of a perfect absorber with that gap, a film's efficiency would be 0.2%. With so indirect a gap a real film also absorbs with a phonon's help, as silicon does, and could be far more efficient.", "Spin–orbit coupling, which is left out, narrows the least direct gap by 0.10 eV, and may move the onsets by as much."]}, "run_times": {"this_property": ["HSE06 single point with band energies (15 atoms, 36 k-points, bands at 2 k-points): 26 s on 16 vCPUs (Intel Xeon).", "r²SCAN single point with independent-particle optics (15 atoms, 100 k-points, 123 bands, k·p interpolation between the k-points): 46 s on 4 vCPUs (Intel Xeon).", "r²SCAN single point with independent-particle optics (15 atoms, 100 k-points, 1 k-point for the optics, 23 empty bands): 15 s on 4 vCPUs (Intel Xeon).", "Together these used 11 vCPU-minutes."]}}